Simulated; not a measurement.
{"material": "amorphous Hf₄₀Zr₃₆Al₂₄ oxynitride with 8% N", "family": "amorphous high-κ oxides", "design": {"base": "Hf", "second": "Al", "second_percent": 24, "third": "Zr", "third_percent": 36, "fourth": null, "fourth_percent": 0, "nitrogen": 8}, "nominal_atomic_percent": {"Al": 8.55, "Hf": 14.25, "N": 5.15, "O": 59.23, "Zr": 12.82}, "method": "One cell of this glass, which learned potentials quenched from the melt and DFT then relaxed. One cell's values scatter about the glass's. Springs kept the hot anions from pairing. So fast a quench leaves more disorder than a real glass has, and the composition may really crystallise or unmix. VASP then calculated the cells in r²SCAN+rVV10 at one k-point, without spin. A cell counts as relaxed if no force is over 0.15 eV/Å. A learned potential proposes how the ions follow a strain or a field, and directions in which it slides are pinned. That can leave one cell's modulus a fifth too high. The moduli are Voigt's averages, an upper bound. Neighbours are counted within 1.32 times the cation's usual distance to its three nearest anions, and their means are over the cations. The mean bond length averages each kind of bond's median. The formation energy is from the elements' crystals and molecules, whose runs had their own cutoff and k-meshes, with no correction. The electrons' responses are plain r²SCAN's. The spectrum is of independent electrons on a finer mesh, with the empty bands raised by HSE06's shift. Tauc's line is fitted where α is 30,000 to 200,000 per cm, and no gap is given where it ends well below the cells' lowest transitions. The index is at 633 nm, from ε∞ in a finite field, with that spectrum's dispersion.", "check_against_measurements": {"summary": "Against measurements on dense films and bulk glasses of oxides and oxynitrides, this method's mean error, and its root-mean-square error in a change, were: density 1% low and 5% (45 cases); Young's modulus 18% low and 21% (29 cases); index 1% high and 3% (34 cases); dielectric constant κ 3% low and 37% (76 cases); Tauc gap 13% low and 23% (31 cases, and 1 with no value). Over amorphous materials of all sorts, they were 1% high and 2% for 50 bond lengths, and 1% high and 13% for 53 coordination numbers. No formation energy or thermal conductivity was compared.", "properties": {"density": {"bar": "met", "least_change_taken_as_resolved": "12%"}, "Young's modulus": {"bar": "missed, with an error in a change of 21% (23% among films), against a bar of 11% and 64% for predicting no change", "least_change_taken_as_resolved": "26%"}, "refractive index": {"bar": "missed, with an error in a change of 4.1% among films, against a bar of 3.5% and 19% for predicting no change", "least_change_taken_as_resolved": "7%"}, "dielectric constant κ": {"bar": "missed, with an error in a change of 37% (45% among films), against a bar of 15% and 90% for predicting no change", "least_change_taken_as_resolved": "57%"}, "Tauc gap": {"bar": "missed, with an error in a change of 23%, against a bar of 9% and 39% for predicting no change", "least_change_taken_as_resolved": "26%"}, "mean bond length": {"bar": "missed, with an error in a change of 2.7% among films, against a bar of 2% and 22% for predicting no change", "least_change_taken_as_resolved": "4%"}, "mean coordination number": {"bar": "missed, with an error in a change of 13% (15% among films), against a bar of 10% and 69% for predicting no change", "least_change_taken_as_resolved": "17%"}}}, "known_limit": "In the comparison with measurements, five of nine films with much La or Zr had a calculated κ of 1.6 to 1.8 times the measured one, though two of LaLuO₃ had a third too little. So a rise in κ that comes from adding either may not be real.", "atoms_in_the_cell": {"Al": 9, "Hf": 14, "N": 5, "O": 60, "Zr": 13}, "density_g_per_cm3": 6.78, "youngs_modulus_gpa": 137.701, "mean_coordination": 6.083, "mean_bond_length_angstrom": 2.071, "formation_energy_ev_per_atom": -3.42, "static_dielectric_constant": 19.4, "refractive_index": 2.111, "tauc_gap_ev": 4.319, "bulk_modulus_gpa": 142.738, "shear_modulus_gpa": 51.411, "electronic_dielectric_constant": 4.3, "hse06_gap_between_levels_at_gamma_ev": 4.636, "failures": [], "structure_from_the_learned_potential": {"cubic_cell_side_angstrom": 10.679, "positions_angstrom": {"Al": [[1.666, 7.152, 10.234], [6.174, 0.045, 8.697], [3.279, 9.868, 9.839], [6.722, 8.071, 8.321], [8.538, 8.735, 6.053], [4.815, 4.301, 1.4], [4.379, 6.773, 10.126], [8.193, 9.138, 3.49], [1.969, 2.478, 4.738]], "Hf": [[1.89, 4.999, 2.876], [3.533, 3.885, 9.277], [2.092, 8.329, 3.122], [4.239, 0.531, 4.062], [5.105, 7.287, 2.827], [0.17, 10.539, 4.743], [10.5, 6.603, 5.078], [2.237, 2.08, 1.098], [1.511, 8.605, 7.124], [7.921, 2.563, 8.495], [10.487, 3.727, 10.246], [5.202, 8.781, 5.79], [2.698, 0.912, 6.891], [5.393, 1.202, 0.805]], "N": [[5.059, 4.911, 10.397], [9.163, 5.426, 6.241], [0.055, 1.608, 1.293], [4.033, 9.052, 3.708], [6.612, 1.368, 7.293]], "O": [[1.713, 2.85, 3.029], [3.755, 2.401, 5.135], [2.121, 0.094, 0.191], [5.425, 7.58, 0.784], [2.741, 5.81, 9.693], [1.147, 8.445, 4.954], [9.199, 10.345, 6.136], [0.943, 9.982, 2.867], [9.161, 8.409, 1.989], [10.477, 4.291, 8.25], [8.344, 4.045, 10.146], [1.557, 2.734, 6.491], [1.152, 8.067, 1.035], [8.336, 2.638, 2.008], [6.345, 4.236, 5.287], [5.127, 6.792, 5.102], [1.709, 3.14, 10.026], [1.284, 6.299, 6.58], [6.927, 1.448, 9.932], [6.793, 8.335, 2.78], [2.659, 10.068, 8.234], [10.593, 5.976, 10.318], [3.22, 8.156, 10.138], [0.153, 4.452, 1.601], [3.885, 2.203, 7.946], [8.108, 6.64, 8.52], [6.058, 1.6, 4.464], [5.637, 9.352, 7.669], [5.632, 5.301, 2.647], [4.014, 2.374, 10.586], [9.03, 2.221, 6.878], [7.97, 6.705, 0.474], [0.581, 6.687, 3.135], [0.801, 7.863, 8.867], [7.132, 7.736, 6.581], [3.124, 6.681, 2.453], [2.858, 4.912, 4.585], [3.087, 4.1, 1.526], [3.824, 1.021, 2.122], [9.023, 7.951, 4.534], [2.23, 0.655, 4.671], [4.182, 4.613, 7.342], [4.282, 10.636, 6.026], [3.387, 7.962, 6.642], [9.56, 1.972, 9.574], [7.248, 9.306, 9.451], [0.253, 4.508, 4.417], [8.539, 2.92, 4.494], [5.845, 2.927, 1.832], [10.003, 7.935, 6.838], [6.831, 4.224, 7.959], [8.557, 5.193, 2.835], [7.023, 9.68, 5.014], [5.597, 6.838, 8.796], [0.952, 10.481, 6.641], [4.877, 10.56, 9.98], [9.028, 0.047, 3.63], [6.961, 0.012, 1.419], [9.26, 10.043, 0.144], [0.084, 1.886, 4.686]], "Zr": [[10.333, 3.538, 6.225], [10.108, 6.342, 8.215], [9.646, 6.393, 1.618], [10.102, 2.941, 2.971], [8.654, 1.218, 0.604], [7.074, 3.812, 3.298], [7.213, 5.623, 6.506], [6.968, 5.447, 9.88], [5.266, 2.786, 6.433], [7.857, 1.065, 5.408], [0.375, 9.999, 0.963], [7.404, 8.712, 0.762], [3.405, 5.96, 6.13]]}}, "structure_relaxed_by_dft": {"cubic_cell_side_angstrom": 10.668, "positions_angstrom": {"Al": [[1.661, 7.137, 10.219], [6.158, 0.05, 8.692], [3.266, 9.853, 9.818], [6.707, 8.07, 8.312], [8.537, 8.726, 6.051], [4.815, 4.278, 1.4], [4.373, 6.757, 10.11], [8.178, 9.143, 3.489], [1.959, 2.47, 4.726]], "Hf": [[1.892, 4.997, 2.864], [3.521, 3.869, 9.28], [2.093, 8.317, 3.119], [4.238, 0.535, 4.054], [5.11, 7.262, 2.824], [0.178, 10.524, 4.715], [10.486, 6.599, 5.065], [2.239, 2.066, 1.106], [1.503, 8.599, 7.109], [7.917, 2.564, 8.496], [10.478, 3.73, 10.222], [5.184, 8.778, 5.79], [2.682, 0.911, 6.877], [5.389, 1.189, 0.805]], "N": [[5.061, 4.897, 10.386], [9.146, 5.428, 6.23], [0.051, 1.594, 1.301], [4.039, 9.032, 3.729], [6.607, 1.359, 7.293]], "O": [[1.714, 2.853, 3.023], [3.741, 2.408, 5.123], [2.115, 0.09, 0.182], [5.419, 7.554, 0.782], [2.739, 5.797, 9.676], [1.147, 8.442, 4.943], [9.194, 10.335, 6.115], [0.97, 9.973, 2.852], [9.159, 8.415, 1.994], [10.45, 4.279, 8.232], [8.338, 4.038, 10.158], [1.546, 2.734, 6.478], [1.147, 8.047, 1.027], [8.306, 2.63, 2.026], [6.327, 4.231, 5.299], [5.153, 6.776, 5.109], [1.705, 3.128, 10.028], [1.276, 6.303, 6.572], [6.917, 1.453, 9.932], [6.79, 8.319, 2.777], [2.646, 10.05, 8.216], [10.592, 5.968, 10.298], [3.218, 8.141, 10.119], [0.154, 4.454, 1.588], [3.874, 2.192, 7.943], [8.097, 6.639, 8.5], [6.059, 1.63, 4.455], [5.614, 9.35, 7.667], [5.631, 5.28, 2.646], [4.024, 2.375, 10.58], [9.023, 2.197, 6.885], [7.984, 6.713, 0.46], [0.593, 6.685, 3.128], [0.801, 7.85, 8.852], [7.127, 7.754, 6.576], [3.131, 6.676, 2.438], [2.866, 4.929, 4.57], [3.088, 4.091, 1.517], [3.812, 0.994, 2.115], [9.018, 7.951, 4.526], [2.232, 0.655, 4.661], [4.176, 4.599, 7.345], [4.288, 10.652, 6.019], [3.383, 7.955, 6.625], [9.552, 1.979, 9.578], [7.227, 9.301, 9.446], [0.264, 4.514, 4.405], [8.553, 2.931, 4.517], [5.819, 2.901, 1.852], [10.002, 7.936, 6.823], [6.832, 4.224, 7.963], [8.558, 5.181, 2.842], [7.011, 9.685, 4.997], [5.588, 6.825, 8.774], [0.941, 10.468, 6.615], [4.859, 10.551, 9.969], [9.03, 0.056, 3.611], [6.956, 0.009, 1.439], [9.24, 10.03, 0.134], [0.092, 1.885, 4.671]], "Zr": [[10.298, 3.524, 6.199], [10.102, 6.342, 8.198], [9.636, 6.381, 1.62], [10.081, 2.953, 2.969], [8.653, 1.218, 0.623], [7.045, 3.779, 3.317], [7.189, 5.638, 6.501], [6.963, 5.444, 9.871], [5.249, 2.782, 6.431], [7.851, 1.063, 5.417], [0.37, 9.978, 0.954], [7.406, 8.708, 0.766], [3.406, 5.953, 6.132]]}}, "run_times": ["melt and quench on the learned potential PET-MAD-S 1.6 (with VASP's single points, to correct its pressure), 6 runs (101 to 104 atoms): 4,802 to 6,524 s each on 4 vCPUs (Intel Xeon).", "r²SCAN+rVV10 relaxation in VASP, 6 runs (101 to 104 atoms): 328 to 725 s each on 16 vCPUs (AMD EPYC, Intel Xeon).", "r²SCAN response to a field in VASP, 4 runs (101 atoms): 1,396 to 2,074 s each on 16 vCPUs (AMD EPYC, Intel Xeon).", "r²SCAN+rVV10 force constants in VASP, 4 runs (101 atoms): 664 to 1,002 s each on 16 vCPUs (AMD EPYC, Intel Xeon).", "r²SCAN+rVV10 elastic constants in VASP, 6 runs (101 to 104 atoms): 1,076 to 1,595 s each on 16 vCPUs (AMD EPYC, Intel Xeon).", "HSE06 levels in VASP, 4 runs (101 atoms): 235 to 324 s each on 16 vCPUs (AMD EPYC).", "r²SCAN optical spectrum in VASP, 4 runs (101 atoms): 491 to 1,123 s each on 16 vCPUs (AMD EPYC, Intel Xeon)."]}